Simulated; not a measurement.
{"formula": "PbBrF", "space_group": "P4/nmm", "property": "the elastic constants, and the bulk, shear and Young's moduli", "method": {"name": "small strains, starting from the crystal as relaxed in PBEsol", "program": "our DFT code", "run_in": "PBEsol", "as_run": ["Our DFT code strained the relaxed crystal, in PBEsol."], "by_quantity": ["bulk modulus: PBEsol, Hill's mean"], "in_general": "The cell is strained slightly along each independent direction, its atoms are relaxed, and the elastic constants are read from the stresses, in the ground state's own method and magnetic order. The moduli are Hill's means for a dense polycrystal at 0 K. They say how a perfect crystal gives at first, and nothing of when it yields or breaks. Our DFT code, VASP or ABINIT gives the forces and stresses, and our own scripts fit the constants to them. Outside our DFT code they also relax the atoms, and they correct VASP's stress for its cutoff."}, "notes": ["Our DFT code strained the relaxed crystal, in PBEsol."], "values": {"bulk_modulus_in_GPa": 47, "shear_modulus_in_GPa": 19, "Young's_modulus_in_GPa": 49}, "structure": {"origin_choice": 2, "cell": {"a": 4.146, "c": 7.557}, "sites": [["Pb", "2c", 0.25, 0.25, 0.194], ["Br", "2c", 0.25, 0.25, 0.6472], ["F", "2a", 0.75, 0.25, 0]], "relaxed_in": "PBEsol", "starting_structure": "a measured one from the Crystallography Open Database"}, "notes_on_the_results": {"notes": ["Elastic constants in GPa (atoms relaxed under strains of about 1%, x along a and y in the plane of a and b): C₁₁ = 79.7, C₁₂ = 43.4, C₁₃ = 38.4, C₃₃ = 45.4, C₄₄ = 20.8, C₆₆ = 31.2.", "A polycrystal, by Hill's mean: bulk modulus 46.6 GPa, shear modulus 18.5 GPa, Young's modulus 49.1 GPa, Poisson's ratio 0.32."]}, "run_times": {"this_calculation": ["Our DFT code, PBEsol relaxation in a fixed cell for the elastic constants, 5 runs (6 atoms, 150 k-points): from 5 s (1 step) to 14 s (5 steps) on 4 vCPUs (AMD EPYC), summing to 56 s."]}}